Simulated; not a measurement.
{"formula": "ZnAl4O7", "space_group": "C2/c", "property": "orbital make-up of the electronic states", "method": {"name": "r²SCAN, with Löwdin's projections of the states", "program": "our DFT code", "known_error": "In our tests on 61 crystals, our DFT code and VASP agreed within 0.05 eV on a centre and 1 point on a share nine times in ten, but another choice of orbitals often changes a share by 10 to 60% of itself, and typically moves a centre by 0.1 eV, or by 0.3 for an early metal's d and 0.7 for a metal's p."}, "notes": ["Our DFT code projects the states on free atoms' orbitals, made orthogonal by Löwdin's method, and our own script averages over energy, so counts and shares are approximate.", "A shell's centre is the mean energy of the middle 80% of its filled states, over all its element's atoms, and its marks are the means around their 10% and 90% points. Its count includes its share of the bonds, so a formally empty shell has one too.", "What a shell has below the lowest energy that is counted, as in the 2s bands of N, O and F, is left out, so its count can be short.", "In our tests against measurement (in arXiv:1505.05245 and arXiv:2007.11150), r²SCAN put the d states of Zn and Cd 1.6 to 3.2 eV too high.", "Energies are from the valence-band top, and states are counted down to −12 eV, or −17 for Zn 3d. A shell may have gaps between its marks, so its centre is a mean and needn't be a level. Weight in a distant band can pull a mark far out, and the centre too.", "The shares of the highest filled and the lowest empty state are means over any states that are degenerate with them. Those within 0.3 eV can differ, since a flatter band nearby can outweigh that state.", "The remaining notes are on the crystal's structure and ground state.", "The gap in r²SCAN is typically 20 to 30% too narrow, by our tests."], "caution": "Some of these results are doubtful; see the notes after them.", "values": {"filled_shells": {"Zn 3d": {"electrons_per_atom": 9.9, "centre_eV": -3.61, "lower_mark_eV": -4.7, "upper_mark_eV": -1.3}, "Al 3p": {"electrons_per_atom": 0.7, "centre_eV": -3.42, "lower_mark_eV": -5.2, "upper_mark_eV": -1.3}, "O 2p": {"electrons_per_atom": 5.2, "centre_eV": -2.42, "lower_mark_eV": -5.0, "upper_mark_eV": -0.4}}, "shares_within_0.3_eV_of_the_valence_band_top_percent": {"O 2p": 84, "Zn 3d": 11, "Al 3p": 2, "the rest": 3}, "shares_within_0.3_eV_of_the_conduction_band_bottom_percent": {"Al 3p": 5, "O 2p": 3, "the rest": 91}, "shares_of_the_highest_filled_state_percent": {"O 2p": 82, "Zn 3d": 15, "the rest": 3}, "shares_of_the_lowest_empty_state_percent": {"Al 3p": 1, "O 2p": 1, "the rest": 97}}, "structure": {"cell": {"a": 12.597, "b": 8.923, "c": 5.134, "beta": 109.3}, "sites": [["Zn", "4e", 0, 0.18, 0.25], ["Al", "8f", 0.1127, 0.4368, 0.6646], ["Al", "8f", 0.1564, 0.087, 0.8236], ["O", "4e", 0, 0.4706, 0.25], ["O", "8f", 0.108, 0.2434, 0.61], ["O", "8f", 0.1091, 0.0705, 0.1068], ["O", "8f", 0.1957, 0.4419, 0.0324]], "relaxed_in": "r²SCAN", "starting_structure": "a guess, made by putting other elements into another crystal's structure, and relaxing or resizing it with learned potentials"}, "ground_state": {"method": "r²SCAN", "program": "our DFT code", "energy_above_hull_meV_per_atom": 88, "magnetic_order": "none"}, "notes_on_the_results": {"notes": ["The rest of the states lies in shells that aren't named, such as most elements' outer s, or in no orbital, as between the atoms. At the conduction-band bottom it is so large that the named shells are a poor description. Most metals' empty p shells aren't projected on, so their neighbours' counts and shares take in part of that weight."]}, "run_times": {"this_property": ["Our DFT code, r²SCAN single point with density of states (24 atoms, 80 k-points, 768-point k-mesh for the density of states): 27 s on 16 vCPUs (AMD EPYC)."]}}